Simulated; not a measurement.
{"formula": "KCd4SbP2", "space_group": "R-3m", "property": "band gap", "method": {"name": "HSE06, without phonons or spin–orbit coupling, but for the values that name the coupling", "program": "dft", "known_error": "In our tests on 27 semiconductors to which it gave under 1 eV, HSE06 missed the measured gap by 0.2 eV on average."}, "notes": ["The change that spin–orbit coupling makes to the gap is from HSE06 made self-consistent with it.", "The gap with the coupling is the one to compare with measurement.", "In our tests on 16 gaps under 4 eV, HSE06 with the coupling was 0.2 eV narrower than measured on average, and it can be 1 eV narrower in an ionic crystal."], "caution": "Some of these results are doubtful; see the notes after them.", "structure": {"cell": {"a": 4.449, "c": 36.522}, "sites": [["K", "3a", 0, 0, 0], ["Cd", "6c", 0, 0, 0.2036], ["Cd", "6c", 0, 0, 0.4045], ["Sb", "3b", 0, 0, 0.5], ["P", "6c", 0, 0, 0.2741]], "relaxed_in": "r²SCAN+rVV10", "starting_structure": "a calculated one, made by putting other elements into a structure from the Materials Project or the Crystallography Open Database and relaxing it with the learned potential PET-OMat"}, "values": {"band_gap_eV": 0.4, "gap_type": "direct", "valence_top_at": "Γ", "conduction_bottom_at": "Γ", "least_direct_gap_eV": 0.4, "band_gap_with_spin_orbit_eV": 0.18, "least_direct_gap_with_spin_orbit_eV": 0.18}, "ground_state": {"method": "r²SCAN+rVV10", "program": "dft", "energy_above_hull_meV_per_atom": 4, "band_gap_eV": 0.16, "band_gap_with_spin_orbit_eV": 0.0, "magnetic_order": "none"}, "notes_on_the_results": {"notes": ["In so narrow a gap the coupling may have inverted the bands, which this calculation doesn't check."]}, "run_times": {"this_property": ["HSE06 single point with band energies, 2 runs (8 atoms, 100 k-points, bands at 3 k-points): 47 to 51 s each on 16 vCPUs (Intel Xeon).", "HSE06+SOC single point (8 atoms, 100 k-points): 3.2 min on 16 vCPUs (Intel Xeon).", "HSE06+SOC single point with band energies, 2 runs (8 atoms, 100 k-points, bands at 3 k-points): 4.5 to 6.7 min each on 32 vCPUs (Intel Xeon).", "Together these used 7.2 vCPU-hours."]}}